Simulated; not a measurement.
{"formula": "Y4Ni10Ga21", "space_group": "C2/m", "property": "Bader charges", "method": {"name": "r²SCAN, with Bader's analysis of the density", "program": "our DFT code", "known_error": "In our tests on over 100 crystals, our DFT code's and VASP's mean charges of an element differed by 0.01 e in the median, and by about 0.3 e at most, in perchlorates, where our DFT code's match a calculation with all the electrons."}, "notes": ["Sites are numbered by element in the order of the structure's list, and are given only where an element's atoms differ by 0.05 e or more.", "A Bader charge is not an oxidation state: in a salt it's usually smaller, and in an alloy it also counts how the atoms share the space.", "Our own script averages the atoms' charges, and gives any maximum of the density on a bond between two like atoms of a non-metal or metalloid to those atoms.", "Electrons between the atoms, as in an electride, count as an atom's unless the density has a maximum there."], "values": {"mean_charges_e": {"Y": 1.61, "Ni": -0.65, "Ga": 0.0}, "charges_of_unlike_sites_e": {"Ni1": -0.64, "Ni2": -0.63, "Ni3": -0.75, "Ni4": -0.65, "Ni5": -0.58, "Ga1": 0.13, "Ga2": -0.17, "Ga3": 0.13, "Ga4": -0.15, "Ga5": -0.02, "Ga6": -0.14, "Ga7": -0.19, "Ga8": -0.05, "Ga9": 0.19, "Ga10": 0.18, "Ga11": 0.17}, "mean_basin_volumes_Å3": {"Y": 14.5, "Ni": 14.4, "Ga": 15.6}}, "structure": {"cell": {"a": 20.776, "b": 4.054, "c": 15.304, "beta": 124.88}, "sites": [["Y", "4i", 0.271, 0, 0.6774], ["Y", "4i", 0.3806, 0, 0.1673], ["Ni", "4i", 0.0012, 0, 0.6845], ["Ni", "4i", 0.1529, 0, 0.3896], ["Ni", "4i", 0.2511, 0, 0.8855], ["Ni", "4i", 0.3687, 0, 0.3966], ["Ni", "4i", 0.4761, 0, 0.8941], ["Ga", "2a", 0, 0, 0], ["Ga", "4i", 0.0397, 0, 0.8686], ["Ga", "4i", 0.1017, 0, 0.4984], ["Ga", "4i", 0.1128, 0, 0.2041], ["Ga", "4i", 0.1258, 0, 0.6937], ["Ga", "4i", 0.2033, 0, 0.0035], ["Ga", "4i", 0.2531, 0, 0.2061], ["Ga", "4i", 0.2995, 0, 0.4973], ["Ga", "4i", 0.3832, 0, 0.9471], ["Ga", "4i", 0.4347, 0, 0.7042], ["Ga", "4i", 0.4949, 0, 0.4102]], "relaxed_in": "r²SCAN", "starting_structure": "a calculated one from the Materials Project"}, "ground_state": {"method": "r²SCAN", "program": "our DFT code", "energy_above_hull_meV_per_atom": 18, "magnetic_order": "none"}, "run_times": {"this_property": ["Our DFT code, r²SCAN single point with Bader charges (35 atoms, 192 k-points): 2.6 min on 16 vCPUs (AMD EPYC)."]}}